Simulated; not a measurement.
{"formula": "VMoMn4", "space_group": "C2", "property": "magnetic ground state among collinear orders", "method": {"name": "r²SCAN", "program": "dft", "known_error": "On metals of V to Ni other than oxides and halides in our tests, it told rightly whether a magnet has a net moment or is an antiferromagnet in 82 of 96, made strong magnets' net moments 14% too large on average, and gave moments to 13 of 22 that have no magnetic order. Its competing phases and elements may have used any of our builds. Put on one zero, their energies agreed within 0.13 meV per atom in nine of ten, but about one magnetic run in fifty ended in another state."}, "notes": ["The moments are spins alone, and a site's is that within a sphere whose radius is about 0.4 of its atom's shortest bond.", "A label such as Mn1 counts that element's sites, in the structure's order.", "The crystal's structure is within 0.1 Å of space group I-4.", "Plain r²SCAN's moments in the antiferromagnetic metals that we tested were about right where the measured ones are large, but 1 to 2 μB too high where those are about 2 μB or less. Plain r²SCAN also gives moments, small or large, to many metals that have no magnetic order."], "caution": "Some of these results are doubtful; see the notes after them.", "values": {"magnetic_order": "antiferromagnetic", "kind_of_order_is_decided_in_this_method": true, "net_moment_μB_per_formula_unit": 0.0, "site_moments_μB": {"V": [1.42, -1.42], "Mn1": [2.81, -2.81], "Mn2": [2.8, -2.8]}, "list_of_orders": [{"order": "the ground state's order (spins opposed in 2/3 of the Mn–Mn pairs at 2.43 Å, half of the Mn–V pairs at 2.85 Å and 1/3 of the Mn–Mn pairs at 4.21 Å)", "energy_meV_per_magnetic_atom": -105}, {"order": "spins opposed in 2/3 of the Mn–Mn pairs at 2.43 Å, half of the Mn–V pairs at 2.85 Å and 2/3 of the Mn–Mn pairs at 4.21 Å", "energy_meV_per_magnetic_atom": -94}, {"order": "spins opposed in 1/3 of the Mn–Mn pairs at 2.43 Å, 1/3 of the Mn–V pairs at 2.85 Å and 2/3 of the Mn–Mn pairs at 4.21 Å", "energy_meV_per_magnetic_atom": -42}, {"order": "Mn opposed to V (spins opposed in none of the Mn–Mn pairs at 2.43 Å, all of the Mn–V pairs at 2.85 Å and none of the Mn–Mn pairs at 4.21 Å) (1.8 μB on V)", "energy_meV_per_magnetic_atom": 0}]}, "structure": {"cell": {"a": 6.806, "b": 6.927, "c": 4.822, "beta": 134.52}, "sites": [["V", "2a", 0, 0, 0], ["Mo", "2b", 0, 0.2488, 0.5], ["Mn", "4c", 0.0227, 0.6214, 0.7643], ["Mn", "4c", 0.2448, 0.8828, 0.7359]], "relaxed_in": "r²SCAN", "starting_structure": "a calculated one from the Alexandria database"}, "ground_state": {"method": "r²SCAN", "program": "dft", "energy_above_hull_meV_per_atom": 211}, "notes_on_the_results": {"notes": ["By their coarse meshes of k-points, the list's energies can be several meV off.", "The crystal's relaxation began in space group F-43m with 6 atoms in the primitive cell, and didn't keep that symmetry.", "Spins are opposed in all of the Mn1–Mn1 pairs at 2.34 Å and in all of the Mn2–Mn2 pairs at 2.38 Å.", "This is the lowest state found from 24 collinear starts. The list's distances and energies, per V or Mn atom, are from rougher runs with fewer k-points, on one structure from earlier in the search, far from the final one. With the two compared states relaxed and with the full k-points, this state lies 99 meV per V or Mn atom below the state that parallel spins led to. Some spins of a parallel start turned over by themselves, so there is no relaxed parallel state to compare with. The list leaves out further states, from −27 up."]}}